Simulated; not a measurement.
{"formula": "PdCrTe6", "space_group": "P-1", "property": "Bader charges", "method": {"name": "r²SCAN+rVV10, with Bader's analysis of the density", "program": "our DFT code", "known_error": "In our tests on over 100 crystals, our DFT code's and VASP's mean charges of an element differed by 0.01 e in the median, and by about 0.3 e at most, in perchlorates, where our DFT code's match a calculation with all the electrons."}, "notes": ["Sites are numbered by element in the order of the structure's list, and are given only where an element's atoms differ by 0.05 e or more.", "A Bader charge is not an oxidation state: in a salt it's usually smaller, and in an alloy it also counts how the atoms share the space.", "Our own script averages the atoms' charges, and gives any maximum of the density on a bond between two like atoms of a non-metal or metalloid to those atoms.", "Electrons between the atoms, as in an electride, count as an atom's unless the density has a maximum there.", "The values leave out spin–orbit coupling.", "The remaining notes are on the crystal's structure and ground state.", "r²SCAN+rVV10 can give a metal moments that are too large, or that the real one lacks, and can choose the wrong order."], "structure": {"cell": {"a": 6.665, "b": 6.517, "c": 6.647, "alpha": 86.51, "beta": 60.38, "gamma": 61.88}, "sites": [["Pd", "1a", 0, 0, 0], ["Cr", "1g", 0, 0.5, 0.5], ["Te", "2i", 0.1408, 0.308, 0.0736], ["Te", "2i", 0.1795, 0.7844, 0.289], ["Te", "2i", 0.5034, 0.2068, 0.4126]], "relaxed_in": "r²SCAN+rVV10", "starting_structure": "a calculated one from the Alexandria database"}, "values": {"mean_charges_e": {"Pd": -0.12, "Cr": 0.89, "Te": -0.13}, "charges_of_unlike_sites_e": {"Te1": -0.1, "Te2": -0.17, "Te3": -0.12}, "mean_basin_volumes_Å3": {"Pd": 18.7, "Cr": 11.9, "Te": 30.8}}, "ground_state": {"method": "r²SCAN+rVV10", "program": "our DFT code", "energy_above_hull_meV_per_atom": 108, "magnetic_order": "antiferromagnetic"}, "run_times": {"this_property": ["Our DFT code, r²SCAN+rVV10 single point with Bader charges (16 atoms, 224 k-points, spin-polarised): 86 s on 16 vCPUs (AMD EPYC)."]}}